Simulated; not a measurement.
{"formula": "In2S3", "space_group": "I4_1md", "property": "second-order optical susceptibility", "method": {"name": "r²SCAN perturbation theory to third order, for the electrons at low frequency with the ions held, on the structure from r²SCAN+rVV10", "program": "The DFT code, with our own scripts for the figures over directions", "known_error": "In our tests on 17 crystals with gaps over 1.5 eV in r²SCAN, a main entry was typically 15% from the one measured with infrared light and at worst 3 times it, in NaNO₂, and small entries were far rougher."}, "notes": ["The response has local fields but no excitons, and keeps r²SCAN's own gap, which is about 2.3 eV on its k-mesh, though a mesh can miss the band edges.", "d is half of χ⁽²⁾, in Voigt's notation with x, y and z along a, b and c. Symmetry, and Kleinman's at low frequency, gives the entries that aren't listed, and all change sign in the inverted crystal.", "A powder's d is Kurtz and Perry's root mean square over orientations, which ignores phase matching. The largest d is a size, without its sign.", "Miller's ratio is the powder's d over the cube of the mean linear susceptibility.", "The remaining notes are on the crystal's structure and ground state.", "The gap in r²SCAN+rVV10 is typically 20 to 30% too narrow, by our tests."], "structure": {"cell": {"a": 7.224, "c": 11.431}, "sites": [["In", "8b", 0, 0.2365, 0], ["S", "4a", 0, 0, 0.621], ["S", "8b", 0, 0.2473, 0.216]], "relaxed_in": "r²SCAN+rVV10", "starting_structure": "a calculated one from the Alexandria database"}, "values": {"powder_d_pm_per_V": 3.64, "largest_d_with_pump_and_harmonic_polarised_alike_pm_per_V": 8.69, "light_polarised_for_that_d": "along c", "d_pm_per_V": {"d33": 8.69, "d31": -2.05}, "refractive_indices_for_light_polarised": {"across c": 2.118, "along c": 2.085}, "miller_ratio_pm_per_V": 0.089}, "measured": ["Measured on In2S3 (γ, P-3m1): refractive index 2.84 (300 K, Sb-doped).", "Measured on In2S3 (γ, P-3m1): refractive index 3.06 (300 K, As-doped)."], "ground_state": {"method": "r²SCAN+rVV10", "program": "dft", "energy_above_hull_meV_per_atom": 108, "magnetic_order": "none"}, "notes_on_the_results": {"notes": ["The remaining notes are on the crystal's structure and ground state.", "The crystal lies 108 meV per atom above another structure of this formula, a measured one (COD 4000813) in space group I4_1/amd."]}, "run_times": {"this_property": ["r²SCAN DFPT Raman tensors and χ⁽²⁾ with their ground state (10 atoms, 4×4×4 k-mesh, further k-points of its own for the field's response): 3.5 min on 16 vCPUs (Intel Xeon)."]}}